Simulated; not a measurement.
{"formula": "BaB4Se7", "space_group": "Pmn2_1", "property": "elastic stiffness", "method": {"name": "r²SCAN, from the stresses under strains of about 1% with the atoms relaxed, at 0 K", "program": "dft", "known_error": "In our tests of r²SCAN on semiconductors and insulators without moments, the bulk modulus was typically 6% from the measured one (167 crystals), and the shear modulus 4%, mostly too high (57)."}, "notes": ["The constants are the independent ones, in Voigt's notation, with x along a and y in the plane of a and b.", "The first three moduli are a polycrystal's, as Hill's means of Reuss's and Voigt's bounds, and they give the sound speeds and the Debye temperature. The hydrostatic bulk modulus is a single crystal's, in the limit of zero pressure. The minimum conductivity is Cahill's estimate of what vibrations alone would carry in the same solid fully disordered, at high temperature, and isn't the crystal's.", "An elastically stable crystal can still have unstable vibrations.", "The remaining notes are on the crystal's structure and ground state.", "The gap in r²SCAN is typically 20 to 30% too narrow, by our tests."], "structure": {"cell": {"a": 14.147, "b": 5.915, "c": 5.705}, "sites": [["Ba", "2a", 0, 0.1944, 0], ["B", "4b", 0.1241, 0.6718, 0.3965], ["B", "4b", 0.248, 0.1753, 0.4169], ["Se", "2a", 0, 0.8192, 0.5163], ["Se", "4b", 0.1251, 0.3377, 0.495], ["Se", "4b", 0.1255, 0.7111, 0.0368], ["Se", "4b", 0.2414, 0.84, 0.5375]], "relaxed_in": "r²SCAN", "starting_structure": "a calculated one from the Alexandria database"}, "values": {"bulk_modulus_GPa": 55.9, "shear_modulus_GPa": 42.6, "young_modulus_GPa": 102, "poisson_ratio": 0.2, "elastically_stable": true, "elastic_constants_GPa": {"C11": 98.6, "C12": 36.1, "C13": 25.0, "C22": 123, "C23": 15.7, "C33": 129, "C44": 34.4, "C55": 45.1, "C66": 46.2}, "density_g_per_cm3": 5.1, "hydrostatic_bulk_modulus_GPa": 55.8, "bulk_modulus_bounds_GPa": [55.8, 56.0], "shear_modulus_bounds_GPa": [41.9, 43.4], "universal_anisotropy_index": 0.17, "bulk_over_shear_modulus": 1.31, "young_moduli_along_x_y_z_GPa": [84.7, 109, 122], "linear_compressibilities_along_x_y_z_per_TPa": [6.68, 5.45, 5.8], "longitudinal_sound_speed_km_per_s": 4.7, "transverse_sound_speed_km_per_s": 2.89, "mean_sound_speed_km_per_s": 3.19, "debye_temperature_K": 351, "minimum_lattice_thermal_conductivity_W_per_m_K": 0.79}, "ground_state": {"method": "r²SCAN", "program": "dft", "energy_above_hull_meV_per_atom": 21, "magnetic_order": "none"}, "run_times": {"this_property": ["r²SCAN relaxation in a fixed cell for the elastic constants, 7 runs (24 atoms, 36 k-points): from 15 s (3 steps) to 72 s (6 steps) on 16 vCPUs, summing to 5.6 min."]}}